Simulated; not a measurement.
{"formula": "CaY3Pd12", "space_group": "P4/mmm", "property": "electric field gradients and quadrupole couplings", "method": {"name": "r²SCAN", "program": "our DFT code", "known_error": "In our tests on 74 crystals, 83 quadrupole couplings of various elements lay typically 10% from the measured ones, and within 25% four times in five, though small ones can be far off."}, "notes": ["The gradients are for atoms at rest. Vzz is the tensor's principal value of largest size. A coupling is the size of eQVzz/h, for the isotope's tabulated quadrupole moment Q (Stone, IAEA, INDC(NDS)-0833, 2021). A site's number counts its element's sites in the structure's order."], "caution": "Some of these results are doubtful; see the notes after them.", "structure": {"cell": {"a": 4.096, "c": 16.373}, "sites": [["Ca", "1a", 0, 0, 0], ["Y", "1b", 0, 0, 0.5], ["Y", "2g", 0, 0, 0.2494], ["Pd", "1c", 0.5, 0.5, 0], ["Pd", "1d", 0.5, 0.5, 0.5], ["Pd", "2h", 0.5, 0.5, 0.2505], ["Pd", "4i", 0, 0.5, 0.1264], ["Pd", "4i", 0, 0.5, 0.3753]], "relaxed_in": "r²SCAN", "starting_structure": "a calculated one from the Alexandria database"}, "values": {"sites": {"Ca": {"Vzz_1e21_V_per_m2": 0.11, "asymmetry": 0.0, "Vzz_axis": "along c", "isotope": "43Ca", "quadrupole_coupling_size_MHz": 0.112, "highest_NQR_line_MHz": 0.024}, "Y1": {"Vzz_1e21_V_per_m2": 0.14, "asymmetry": 0.0}, "Y2": {"Vzz_1e21_V_per_m2": -0.05, "asymmetry": 0.0}, "Pd1": {"Vzz_1e21_V_per_m2": -9.24, "asymmetry": 0.0, "isotope": "105Pd", "quadrupole_coupling_size_MHz": 147, "highest_NQR_line_MHz": 44.2}, "Pd2": {"Vzz_1e21_V_per_m2": -10.0, "asymmetry": 0.0, "isotope": "105Pd", "quadrupole_coupling_size_MHz": 160, "highest_NQR_line_MHz": 47.9}, "Pd3": {"Vzz_1e21_V_per_m2": -10.5, "asymmetry": 0.0, "isotope": "105Pd", "quadrupole_coupling_size_MHz": 167, "highest_NQR_line_MHz": 50.2}, "Pd4": {"Vzz_1e21_V_per_m2": -10.2, "asymmetry": 0.13, "isotope": "105Pd", "quadrupole_coupling_size_MHz": 162, "highest_NQR_line_MHz": 48.5}, "Pd5": {"Vzz_1e21_V_per_m2": -10.3, "asymmetry": 0.05, "isotope": "105Pd", "quadrupole_coupling_size_MHz": 164, "highest_NQR_line_MHz": 49.1}}}, "ground_state": {"method": "r²SCAN", "program": "our DFT code", "energy_above_hull_meV_per_atom": 13, "magnetic_order": "none"}, "notes_on_the_results": {"notes": ["At Ca, a coarser mesh of k-points changes the gradient by 13%.", "The gradient at Pd1, Pd2, Pd3, Pd4 and Pd5 is what is left of large parts that cancel. In our repeats of gradients over 0.3 × 10²¹ V/m² that passed our other checks, our DFT code's and VASP's sizes differed by over a quarter at 3 of 36 sites of Pd and 12 of 55 of Pt.", "At Y1, Y2, Pd1, Pd2, Pd3, Pd4 and Pd5, a coarser mesh of k-points may change the gradient by up to a quarter, or by 0.04 × 10²¹ V/m² where it is small."]}, "run_times": {"this_property": ["Our DFT code, r²SCAN single point with electric field gradients (16 atoms, 676 k-points): 31 s on 16 vCPUs (Intel Xeon).", "Our DFT code, r²SCAN single point with electric field gradients (16 atoms, 324 k-points): 50 s on 4 vCPUs (Intel Xeon).", "Together these used 12 vCPU-minutes."]}}